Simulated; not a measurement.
{"formula": "Ti6BiSb", "space_group": "Amm2", "property": "magnetic ground state among collinear orders", "method": {"name": "r²SCAN", "program": "dft", "known_error": "On metals with no moment on V to Ni or in an f shell in our tests, it told rightly whether a magnet has a net moment or is an antiferromagnet in 4 of 7, gave moments to 7 of 18 that have no magnetic order, and made weak magnets' moments several times too large. Its competing phases and elements may have used any of our builds. Put on one zero, their energies agreed within 0.13 meV per atom in nine of ten, but about one magnetic run in fifty ended in another state."}, "notes": ["The moments are spins alone, and a site's is that within a sphere whose radius is about 0.4 of its atom's shortest bond.", "A label such as Ti1 counts that element's sites, in the structure's order.", "The values with spin–orbit coupling rest on a further run, with no atom moved and the spins started along c. All the others leave it out.", "r²SCAN can give a metal moments that are too large, or that the real one lacks, and can choose the wrong order."], "caution": "Some of these results are doubtful; see the notes after them.", "structure": {"cell": {"a": 4.778, "b": 6.21, "c": 9.827}, "sites": [["Ti", "2a", 0, 0, 0], ["Ti", "2b", 0.5, 0, 0.2598], ["Ti", "4d", 0, 0.2349, 0.724], ["Ti", "4e", 0.5, 0.242, 0.5384], ["Bi", "2a", 0, 0, 0.4615], ["Sb", "2b", 0.5, 0, 0.7985]], "relaxed_in": "r²SCAN", "starting_structure": "a calculated one from the Alexandria database"}, "values": {"magnetic_order": "antiferromagnetic", "kind_of_order_is_decided_in_this_method": true, "net_moment_μB_per_formula_unit": 0.0, "site_moments_μB": {"Ti1": [0.48, -0.48], "Ti2": [0.48, -0.48], "Ti3": [0.75, -0.75, 0.3, -0.3], "Ti4": [0.76, -0.76, 0.29, -0.29]}, "with_spin_orbit": {"sizes_of_spin_moments_μB": {"Ti": {"from": 0.3, "to": 0.77}}}, "without_it_on_the_same_k_points": {"sizes_of_spin_moments_μB": {"Ti": {"from": 0.29, "to": 0.77}}}, "list_of_orders": [{"order": "the ground state's order (spins opposed in half of the Ti2–Ti4 pairs at 2.71 Å, half of the Ti2–Ti3 pairs at 2.93 Å, all of the Ti2–Ti4 pairs at 3.11 Å, none of the Ti1–Ti2 pairs at 3.50 Å and half at 4.56 Å)", "energy_meV_per_magnetic_atom": -5.2}, {"order": "parallel spins (0.7 μB on only 1/3 of the Ti)", "energy_meV_per_magnetic_atom": 0}, {"order": "spins opposed in none of the Ti2–Ti4 pairs at 2.71 Å, all at 3.11 Å, none of the Ti1–Ti2 pairs at 3.50 Å and all at 4.56 Å (0.2 to 0.6 μB on only 2/3 of the Ti)", "energy_meV_per_magnetic_atom": 2.3}]}, "ground_state": {"method": "r²SCAN", "program": "dft", "energy_above_hull_meV_per_atom": 27}, "notes_on_the_results": {"notes": ["By their coarse meshes of k-points, the list's energies can be several meV off.", "Another structure of this formula, one from our own calculations in space group F4_132, lies 18 meV per atom below the crystal.", "Spins are parallel out to 2.92 Å, and opposed in all of the Ti1–Ti3 pairs at 3.08 Å and in all of the Ti2–Ti4 pairs at 3.12 Å. That leaves out the Ti atoms with smaller moments.", "This is the lowest state found from 11 collinear starts. The list's distances and energies, per magnetic atom, are from rougher runs with fewer k-points, on the structure relaxed from parallel spins. With the two compared states relaxed and with the full k-points, this state lies 12.7 meV per magnetic atom below parallel spins. The list leaves out further states, from +9.5 up. The atoms that count as magnetic here are 2/3 of the Ti.", "In its magnetic order, a distortion strains the crystal by up to 1.2% and shifts atoms by up to 0.05 Å, which is averaged out in the structure that is given."]}}